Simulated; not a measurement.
{"formula": "Si2(CN2)N2", "space_group": "Aea2", "property": "point defect", "of": {"defect": "As on Si's site"}, "method": {"name": "r²SCAN supercell at one k-point, searched from several starting structures in PBEsol, corrected for its size, and set against HSE06's band edges, with the energies of the states that are stable or nearly so from a larger supercell of 168 atoms", "program": "VASP 6.6.1, with our DFT code for the band edges and the permittivity, and pydefect 0.10.1 for the correction", "known_error": "Twenty donors' levels were 0.15 eV from measured ones on average, but the seven deeper than 0.1 eV were 0.4 off and the worst 1.4, and localised holes were up to 0.8 eV too deep; formation energies were 0.5 eV off for Schottky and Frenkel pairs, nearly all in halides, and a like calculation of neutral oxygen vacancies was 0.8 eV off; those tests had no larger supercell."}, "notes": ["Charges from +1 to −3 were calculated, in a supercell of 84 atoms whose images lie 10.9 Å apart. There, at one mean-value k-point, away from Γ, VASP relaxed 26 defect structures with PBEsol, and then, with r²SCAN, the best at each charge that the defect held. A relaxation stops, often at its first step in the second functional, once it is predicted to gain under 4 meV more in the first or 8 meV in the second, and that gain is counted. One that runs out of steps may have up to 50 meV left. The size correction (after Kumagai and Oba) uses a static permittivity of 4.9 to 8.8 by axis.", "The remaining notes are on the crystal's structure and ground state.", "The gap in r²SCAN is typically 20 to 30% too narrow, by our tests."], "caution": "Some of these results are doubtful; see the notes after them.", "values": {"host_band_gap_eV": 5.77, "stable_charges": [1, 0, -1], "further_charges_may_be_stable": true, "transition_levels": [{"charges": "+1/0", "above_valence_band_eV": null, "below_conduction_band_eV": null}, {"charges": "0/-1", "above_valence_band_eV": 2.6, "below_conduction_band_eV": 3.17, "kind": "hole localised at the defect"}], "formation_energy_with_fermi_level_at_valence_band_top_eV": {"+1": -0.1, "0": 2.35, "-1": 4.95}, "formation_energy_with_fermi_level_in_mid_gap_eV": 2.06, "growth_for_these_energies": {"chemical_potentials_from_elements_at_0_K_eV": {"As": 0.0, "Si": -2.99}, "in_equilibrium_with": ["the phases into which the crystal would decompose, in its place", "elemental As", "elemental C", "solid Si₃N₄ from the Materials Project"]}, "unpaired_electrons": {"+1": 0, "0": 1, "-1": 0}}, "structure": {"cell": {"a": 5.469, "b": 13.925, "c": 4.85}, "sites": [["Si", "8b", 0.0971, 0.2023, 0], ["C", "4a", 0, 0, 0.0489], ["N", "8b", 0.0286, 0.0856, 0.0551], ["N", "8b", 0.1257, 0.2281, 0.6543]], "relaxed_in": "r²SCAN", "starting_structure": "a calculated one from the Materials Project"}, "ground_state": {"method": "r²SCAN", "program": "our DFT code", "energy_above_hull_meV_per_atom": 85, "magnetic_order": "none"}, "notes_on_the_results": {"notes": ["Aligned by the mean electrostatic potential, HSE06's valence-band top lies 0.60 eV below r²SCAN's, and its conduction-band bottom 0.24 eV above r²SCAN's, whose gap is 4.93 eV with the supercell's settings. Unless it is said below, a deep level stays put while those edges move, so its depth changes by that edge's shift.", "With r²SCAN, VASP also relaxed the states that are stable or nearly so in a larger supercell, of 168 atoms whose images lie 13.9 Å apart, and corrected them likewise. That changed their energies by +0.04 eV at +1, +0.04 eV at 0, +0.01 eV at 0 with the hole trapped, +0.04 eV at −1, +0.14 eV at −2 and +0.13 eV at −3. The results include those changes, while the structures, the relaxation that follows a capture and any other state's energy are the first cell's. Counting from the valence-band top, the first cell alone gave (+1/0) unsettled at 2.49 eV; (0/−1) at 2.56 eV; (−1/−2) at 5.17 eV; (−2/−3) at 5.21 eV. Not all of that is settled.", "The level (+1/0) isn't settled, since if the localised hole comes out too deep, it comes out too near the valence band. The crossing (+1/−1) doesn't depend on that, and lies 2.52 eV above the valence-band top. At the level (0/−1) the hole is localised on and around one As (one with 3 N neighbours). Its energy is taken from the orbital that it empties, in the distorted cell with that orbital filled, since r²SCAN would spread it out, and moves with the valence-band top from r²SCAN to HSE06.", "At a charge of +1, it has 4 N at 1.77 Å, where Si had 4 N at 1.69 to 1.73 Å. At a charge of −1, it has 3 N at 1.91 to 1.98 Å, where Si had 4 N at 1.69 to 1.73 Å, and lies 0.4 Å off the site, and one N atom has moved 1.5 Å away from the defect's site. At a charge of −3, it has 2 N at 1.92 to 1.97 Å, where Si had 4 N at 1.69 to 1.73 Å, and lies 1.1 Å off the site, and one N atom has moved 2.2 Å away from the defect's site. At a charge of 0 the defect has the localised hole. 31% of its orbital is on one As, with 46% in all on three N nearby. The As's 3 bonds to N, of 1.91 to 1.98 Å, shorten by 0.06 Å. Of the atoms that hold it, two N close from 4.41 to 3.90 Å. Another bond of 2.46 Å, between one As and one N, shortens by 0.38 Å.", "By these energies the crystal can't form from N₂ at 1000 K and 1 bar (−1.03 eV for N), so, of the growths that its competing phases allow, the one that needs the least of that gas is taken, whether or not it is the best. These energies put the crystal 82 meV per atom above its competing phases of other formulas, so it is taken as level with them, which narrows the chemical potentials' range or fixes them.", "The following capture's numbers are only for information, and aren't settled, since the carrier is loosely trapped, and in GaN such a one's emission came out 0.8 eV too low. At a charge of 0 the defect can capture an electron from the conduction-band bottom, which frees 3.17 eV. The atoms then move, by 2.6 amu^½ Å in mass-weighted distance, and give 1.19 eV to phonons, so the emission peaks at 1.98 eV. Of that relaxation, 0.25 eV is the correction for the cell's size, mostly for the ions' polarisation beyond it. The motion and its forces are only those within the cell. By the forces that set off that motion, the phonons' mean energy is 91 meV, and so the Huang–Rhys factor is 13. That makes the band 0.77 eV wide at half its height in the cold, and 0.80 eV at 300 K. The two states' parabolas cross 0.82 eV up, which is the classical barrier to capture without light. Any error in HSE06's gap passes into these energies.", "At a charge of −3, but for the move of the conduction-band bottom to HSE06's, electrons are bound hardly more deeply than in the perfect crystal, if at all, and may lie on the host. So that charge isn't counted. By this method a hole also traps itself in the perfect crystal, by 0.30 eV, so no more than the rest of its depth binds it to the defect. Whether a charge more negative than −1 is stable isn't known, since that turns on an energy that this method can't give.", "These numbers aren't settled, and are only for information. With the Fermi level at the valence-band top, the formation energy came out at 10.22 eV at a charge of −2 and 15.41 eV at −3. Counted from the valence-band top, the runs put the level (+1/0) at 2.45 eV and the level (−1/−3) at 5.23 eV.", "With the Fermi level less than 0.10 eV above the valence-band top, or less than 0.83 eV below the conduction-band bottom, its energy is below zero, so it would form until it had pushed the Fermi level back. No growth is in equilibrium with so unstable a crystal. Its own atoms' chemical potentials are on average 0.08 eV higher than those that are used, and one element's may be several times that, which would shift the formation energies, but not the levels.", "In GaN, two holes that spread as far over their neighbours as this one still came out about 0.2 eV too deep in the larger supercell. The charge 0 is stable by only 0.07 eV, which is within this method's error, so it may not be stable at all. Only the nearest neighbours are listed, so longer bonds may be left out. HSE06 often makes so wide a gap too narrow, by a few tenths of an eV or, in the widest, by over 2 eV, so levels may lie further from one edge or both than is given, and one just inside the true gap may be missed. The edges' error also passes into the formation energies of charged states, and of those with a shallow or localised carrier."]}, "run_times": {"this_property": ["Our DFT code, r²SCAN single point (14 atoms, 75 k-points): 8 s on 4 vCPUs (AMD EPYC).", "Our DFT code, HSE06 single point with band energies (14 atoms, 36 k-points, bands at 5 k-points): 26 s on 16 vCPUs (AMD EPYC).", "Our DFT code, r²SCAN single point with band energies (14 atoms, 144 k-points, bands at 4 k-points): 12 s on 4 vCPUs (AMD EPYC).", "Our DFT code, r²SCAN DFPT Γ-point phonons, permittivity and Born charges with their ground state (14 atoms, 75 k-points, 75-point k-mesh for the density and further k-points of its own for the field's response): 12 s on 16 vCPUs (AMD EPYC).", "pydefect, finite-size charge corrections, 40 runs: 1 to 5 s each on 4 vCPUs, summing to 91 s.", "Its runs, timed or not, include those on the perfect crystal, and any on an element, but not those behind its hull of competing phases."]}}